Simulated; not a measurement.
{"formula": "Hf2GeAs", "space_group": "R-3m", "property": "relaxed structure and formation energy", "method": {"name": "r²SCAN", "program": "dft", "known_error": "On compounds other than oxides and halides in our tests, it missed measured formation enthalpies by 0.06 eV per atom and volumes by 1.6% on average. Its competing phases and elements may have used any of our builds. Put on one zero, their energies agreed within 0.13 meV per atom in nine of ten, but about one magnetic run in fifty ended in another state."}, "notes": ["A learned potential took the relaxation's first steps, and DFT finished it. No distortion of lower symmetry was looked for, except any that an order of spins or orbitals brings, so the crystal may be unstable against one.", "The values with spin–orbit coupling rest on a further run, with no atom moved. All the others leave it out.", "The hull is built from a list of measured and predicted phases of these elements, in the same method. Most of those were relaxed by a learned potential and then loosely by DFT, which in a few left the potential's cell as it was.", "In our tests the cohesive energies of 22 transition metals missed by 0.4 eV per atom on average, and a compound carries its elements' errors in proportion.", "The states at the Fermi level are averaged over about 0.1 eV.", "The formation energy is relative to hcp Hf, diamond Ge and black As (not its usual form).", "Our list of phases has no other structure of this formula, so none was compared."], "values": {"formation_energy_eV_per_atom": -0.903, "energy_above_hull_meV_per_atom": 26, "cohesive_energy_eV_per_atom": 5.77, "band_gap_eV": 0.0, "states_at_fermi_level_per_eV_per_atom": 0.38, "unenhanced_sommerfeld_coefficient_mJ_per_K2_per_mol_of_atoms": 0.89, "density_g_per_cm3": 10.58, "volume_Å3_per_atom": 19.79, "magnetic_order": "none", "formation_energy_with_spin_orbit_eV_per_atom": -0.901, "band_gap_with_spin_orbit_eV": 0.0, "states_at_fermi_level_with_spin_orbit_per_eV_per_atom": 0.39, "dimensions_of_bonding": 3, "is_polar": false, "nearest_neighbours_Å": {"Hf–Ge": 2.69, "Hf–As": 2.72}, "neighbours": {"Hf": "3 Ge at 2.69 Å and 3 As at 2.72 Å", "Ge": "6 Hf at 2.69 Å [octahedron]", "As": "6 Hf at 2.72 Å [AsHf₆ octahedron]"}, "shortest_distances_of_other_pairs_Å": {"Hf–Hf": 3.77, "Ge–Ge": 3.82}, "lowest_mixture_of_other_formulas": [{"formula": "Hf4GeAs3", "space_group": "P-3m1", "share_of_atoms": 0.667, "formation_energy_eV_per_atom": -1.048, "structure_is_by_analogy": true}, {"formula": "Hf5Ge4", "space_group": "Pnma", "share_of_atoms": 0.25, "formation_energy_eV_per_atom": -0.763, "structure_is_from": "the Materials Project"}, {"formula": "HfGe2", "space_group": "Cmcm", "share_of_atoms": 0.083, "formation_energy_eV_per_atom": -0.479, "structure_is_from": "the Materials Project"}], "energy_above_that_mixture_meV_per_atom": 26}, "structure": {"cell": {"a": 3.824, "c": 18.757}, "sites": [["Hf", "6c", 0, 0, 0.2518], ["Ge", "3a", 0, 0, 0], ["As", "3b", 0, 0, 0.5]], "relaxed_in": "r²SCAN", "before_relaxation": {"source": "a calculated one from the Alexandria database", "space_group": "R-3m", "cell": {"a": 3.832, "c": 18.882}, "sites": [["Hf", "6c", 0, 0, 0.2516], ["Ge", "3a", 0, 0, 0], ["As", "3b", 0, 0, 0.5]]}}, "notes_on_the_results": {"notes": ["Through its 3 As, Hf shares edges with 3 Hf, and corners with 9 Hf (Hf–As–Hf 89 to 180°). That count leaves out Ge.", "No lower state came from starting with parallel spins."]}, "run_times": {"relaxation_and_ground_state": ["The learned potential PET-MAD, first guess at the structure, which DFT may not use (4 atoms): 13 s on 4 vCPUs (AMD EPYC).", "r²SCAN single point, 4 runs (4 atoms): from 6 s (108 k-points, spin-polarised) to 11 s (500 k-points, spin-polarised, light settings) on 4 vCPUs, summing to 32 s.", "r²SCAN relaxation (4 atoms, 500 k-points, 5 steps): 10 s on 4 vCPUs (AMD EPYC).", "r²SCAN relaxation (4 atoms, 2,916 k-points, 4 steps): 11 s on 16 vCPUs (AMD EPYC).", "r²SCAN single point with band energies (4 atoms, 500 k-points, bands at 300 k-points): 15 s on 4 vCPUs (Intel Xeon).", "r²SCAN single point with density of states (4 atoms, 1,728 k-points): 16 s on 4 vCPUs (Intel Xeon).", "r²SCAN+SOC single point with density of states (4 atoms, 1,728 k-points): 20 s on 16 vCPUs (AMD EPYC).", "Together these used 14 vCPU-minutes."]}}